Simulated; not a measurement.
{"formula": "Sr6PtP2N", "space_group": "P2_1/c", "property": "refractive index and optical absorption", "method": {"name": "r²SCAN+rVV10 by independent particles, moved to HSE06's gap, without excitons, local fields, phonons or spin–orbit coupling", "program": "dft", "known_error": "We have no test on magnets, and in our tests on 54 other crystals with direct gaps over 1.2 eV, it missed the refractive index measured below the gap by 3% on average."}, "notes": ["In a magnet one shift for all transitions is crude, and those within an ion's own shell, which colour many such crystals, are missing. If p, d or f levels of Pt form a band edge, spin–orbit coupling mixes them, which can brighten a weak or forbidden transition, though not one that parity forbids, and can shrink the spread between polarisations.", "The onsets share the error of HSE06's gap. We have no test on such magnets, and in our tests on 44 magnetic insulators of 3d metals HSE06 missed the measured gap by 0.7 eV on average.", "Coordinates of k are in the reciprocal axes of the conventional cell.", "The remaining notes are on the crystal's structure and ground state.", "r²SCAN+rVV10 can choose the wrong magnetic order, or give one to a crystal that really has none."], "caution": "The crystal's structure or ground state is in some doubt; see the notes after the results.", "values": {"refractive_index_at_long_wavelengths": 3.46, "electronic_permittivity": 12.0, "refractive_index_at_589_nm": 3.81, "refractive_index_at_589_nm_by_polarisation": {"nearly perpendicular to the bc plane": 3.54, "along b": 3.62, "at 5° from c": 4.21}, "birefringence_at_long_wavelengths": 0.362, "birefringence_at_589_nm": 0.672, "abbe_number": null, "onset_of_direct_absorption_at_1_per_μm_eV": 0.46, "onset_above_band_gap_eV": 0.12, "onset_of_direct_absorption_at_10_per_μm_eV": 0.98, "direct_absorption_at_589_nm_per_μm": 19, "efficiency_of_an_ideal_solar_cell_0.5_μm_thick_by_direct_absorption_percent": 6.8}, "structure": {"cell": {"a": 7.133, "b": 7.81, "c": 12.388, "beta": 124.03}, "sites": [["Sr", "4e", 0.1374, 0.1727, 0.4354], ["Sr", "4e", 0.2667, 0.7069, 0.4332], ["Sr", "4e", 0.4034, 0.0536, 0.2683], ["Pt", "2a", 0, 0, 0], ["P", "4e", 0.2129, 0.0905, 0.7491], ["N", "2d", 0.5, 0, 0.5]], "relaxed_in": "r²SCAN+rVV10", "starting_structure": "a calculated one from the Alexandria database"}, "ground_state": {"method": "r²SCAN+rVV10", "program": "dft", "energy_above_hull_meV_per_atom": 84, "magnetic_order": "ferromagnetic", "kind_of_order_is_decided_in_this_method": false}, "notes_on_the_results": {"notes": ["Every transition is moved up by 0.08 eV, which makes the least direct gap 0.45 eV, as in HSE06. The band gap in HSE06 is 0.34 eV, and without phonons nothing is absorbed between the two.", "The transition across r²SCAN+rVV10's least direct gap, at a point near k = (0.24, 0.09, −0.4), is weak: its Kane energy 2|p|²/m is 0.17 eV, as a mean over polarisations. The first transition at that point whose mean Kane energy is 1 eV or more lies 1.84 eV higher.", "Some polarisation reaches 1 per μm at 0.45 eV, and at 0.58 eV all of them do, a spread of 0.12 eV. The first polarisation lies at 14° from a and the last along c, 71° apart.", "Up to 7 eV, the mean ε₂, smoothed by 0.1 eV, has peaks of 6.7 at 1.1 eV and 9.6 at 3.1 eV.", "Light of 589 nm lies above the direct gap, so the index there is the real part of a complex one, which we haven't tested and which can change fast with the wavelength. The mean index doesn't rise from 656 nm to 486, where it is 3.31 and 3.08, so it has no Abbe number.", "Sunlight (AM1.5G) offers 68.0 mA/cm² above the band gap of 0.34 eV, of which a film 500 nm thick on a mirror, with no reflection at its front, absorbs 66.4 by direct transitions. With only the radiative loss of a perfect absorber with that gap, a film's efficiency would be 6.8%.", "The remaining notes are on the crystal's structure and ground state.", "The magnetic order is undecided, since a rougher run with opposed spins, which are slight within the atomic spheres, ended near or below parallel spins and wasn't followed up.", "In r²SCAN+rVV10, a gap as narrow as this crystal's is often half the real one, or less."]}, "run_times": {"this_property": ["HSE06 single point with band energies, 3 runs (20 atoms, 12 k-points, spin-polarised): from 52 s (bands at 14 k-points) to 2.5 min (bands at 15 k-points) on 16 vCPUs, summing to 4.7 min.", "PBEsol+U single point (20 atoms, 4 k-points, spin-polarised): 9 s on 4 vCPUs (Intel Xeon).", "HSE06 single point (20 atoms, 12 k-points, spin-polarised): 77 s on 16 vCPUs (Intel Xeon).", "r²SCAN+rVV10 single point with independent-particle optics (20 atoms, 72 k-points, 36-point k-mesh for the optics, 265 bands, k·p interpolation between the k-points, spin-polarised): 70 s on 16 vCPUs (AMD EPYC).", "r²SCAN+rVV10 single point with independent-particle optics (20 atoms, 72 k-points, 1 k-point for the optics, 96 empty bands, spin-polarised): 2.1 min on 16 vCPUs (Intel Xeon).", "Together these used 2.5 vCPU-hours."]}}